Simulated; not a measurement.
{"formula": "CrTe5", "space_group": "P2/m", "property": "relaxed structure and formation energy", "method": {"name": "r²SCAN+rVV10", "program": "dft", "known_error": "On layered crystals in our tests, it missed measured formation enthalpies by 0.08 eV per atom and volumes by 1.9% on average. Its competing phases and elements may have used one too. Put on one zero, their energies agreed within 0.13 meV per atom in nine of ten, but about one magnetic run in fifty ended in another state."}, "notes": ["A learned potential took the relaxation's first steps, and DFT finished it. No distortion of lower symmetry was looked for, except any that an order of spins or orbitals brings, so the crystal may be unstable against one.", "The values with spin–orbit coupling rest on a further run, with no atom moved and the spins started along c. All the others leave it out.", "The hull is built from a list of measured and predicted phases of these elements, in the same method. Most of those were relaxed by a learned potential and then loosely by DFT, which in a few left the potential's cell as it was.", "In our tests the cohesive energies of 22 transition metals missed by 0.4 eV per atom on average, and a compound carries its elements' errors in proportion.", "The states at the Fermi level are averaged over about 0.1 eV.", "A label such as Te1 counts that element's sites, in the structure's order.", "The formation energy is relative to antiferromagnetic bcc Cr and trigonal Te.", "Our list of phases has no other structure of this formula, so none was compared.", "r²SCAN+rVV10 can give a metal moments that are too large, or that the real one lacks, and can choose the wrong order."], "caution": "Some of these results are doubtful; see the notes after them.", "structure": {"cell": {"a": 5.878, "b": 4.054, "c": 7.363, "beta": 93.38}, "sites": [["Cr", "1a", 0, 0, 0], ["Te", "1f", 0, 0.5, 0.5], ["Te", "2m", 0.2769, 0, 0.3084], ["Te", "2n", 0.2667, 0.5, 0.8703]], "relaxed_in": "r²SCAN+rVV10", "before_relaxation": {"source": "a calculated one from the Alexandria database", "space_group": "P2/m", "cell": {"a": 5.981, "b": 4.06, "c": 7.395, "beta": 92.34}, "sites": [["Cr", "1a", 0, 0, 0], ["Te", "1f", 0, 0.5, 0.5], ["Te", "2m", 0.2739, 0, 0.2995], ["Te", "2n", 0.2575, 0.5, 0.8686]]}}, "values": {"formation_energy_eV_per_atom": -0.141, "energy_above_hull_meV_per_atom": 50, "cohesive_energy_eV_per_atom": 2.85, "band_gap_eV": 0.0, "states_at_fermi_level_per_eV_per_atom": 0.22, "unenhanced_sommerfeld_coefficient_mJ_per_K2_per_mol_of_atoms": 0.52, "density_g_per_cm3": 6.54, "volume_Å3_per_atom": 29.19, "magnetic_order": "antiferromagnetic", "kind_of_order_is_decided_in_this_method": true, "net_moment_μB_per_formula_unit": 0.0, "formation_energy_with_spin_orbit_eV_per_atom": -0.139, "band_gap_with_spin_orbit_eV": 0.0, "states_at_fermi_level_with_spin_orbit_per_eV_per_atom": 0.26, "dimensions_of_bonding": 2, "is_polar": false, "nearest_neighbours_Å": {"Cr–Te": 2.71, "Te–Te": 3.0}, "neighbours": {"Cr": "6 Te (2 at 2.71 and 4 at 2.77 Å) [CrTe₆ octahedron, angles 86 to 94°]", "Te1": "6 Te (4 at 3.00 and 2 at 3.06 Å)", "Te2": "1 Cr at 2.71 Å and 2 Te at 3.00 Å", "Te3": "2 Cr at 2.77 Å (94° apart) and 2 Te at 3.06 and 3.25 Å"}, "lowest_mixture_of_other_formulas": [{"formula": "Te", "share_of_atoms": 0.567}, {"formula": "Cr5Te8", "space_group": "C2/m", "share_of_atoms": 0.433, "formation_energy_eV_per_atom": -0.442, "structure_is_from": "the Materials Project"}], "energy_above_that_mixture_meV_per_atom": 50}, "notes_on_the_results": {"notes": ["Through its 6 Te, Cr shares edges with 2 Cr.", "The strongest bonds, judged by their lengths, form layers, and the shortest contact between those is Te–Te at 3.25 Å.", "The relaxed crystal is itself among the listed phases, one from Alexandria.", "In its magnetic order, a distortion shifts atoms by up to 0.01 Å, which is averaged out in the structure that is given.", "Its electrons could fill whole bands, but these overlap the next by at least 0.78 eV."]}, "run_times": {"relaxation_and_ground_state": ["The learned potential PET-OMat, first guess at the structure, which DFT may not use (6 atoms): 7 s on 4 vCPUs (AMD EPYC).", "r²SCAN+rVV10 single point, 14 runs (spin-polarised): from 11 s (6 atoms, 48 k-points) to 81 s (12 atoms, 120 k-points, light settings) on 4 vCPUs, summing to 7.8 min.", "r²SCAN+rVV10 single point (12 atoms, 120 k-points, spin-polarised, light settings): 9 s on 16 vCPUs (Intel Xeon).", "r²SCAN+rVV10 single point, 2 runs (24 atoms, spin-polarised): 4 s (70 k-points, light settings) and 4 s (126 k-points) on one H100 GPU.", "r²SCAN+rVV10 relaxation (6 atoms, 224 k-points, spin-polarised, 7 steps): 26 s on 4 vCPUs (AMD EPYC 9R45).", "r²SCAN+rVV10 relaxation, 3 runs (spin-polarised): from 4 s (6 atoms, 210 k-points, 7 steps) to 7 s (24 atoms, 56 k-points, 9 steps) on one H100 GPU, summing to 16 s.", "r²SCAN+rVV10 relaxation, 4 runs (spin-polarised): from 20 s (12 atoms, 120 k-points, 8 steps) to 3.3 min (24 atoms, 126 k-points, 8 steps) on 16 vCPUs, summing to 4.5 min.", "r²SCAN+rVV10 single point with band energies (24 atoms, 126 k-points, bands at 114 k-points, spin-polarised): 6 s on one H100 GPU.", "r²SCAN+rVV10 single point with density of states (24 atoms, 30 k-points, 240-point k-mesh for the density of states, spin-polarised): 48 s on 16 vCPUs (AMD EPYC).", "r²SCAN+rVV10+SOC single point with density of states (24 atoms, 30 k-points, 240-point k-mesh for the density of states): 63 s on one H100 GPU.", "Together these used 2.0 vCPU-hours and 93 s of an H100."]}}